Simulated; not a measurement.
{"formula": "MgSnP2", "space_group": "I-42d", "property": "spin–orbit splittings at the band edges", "method": {"name": "r²SCAN with spin–orbit coupling", "program": "dft", "known_error": "In our tests on 11 semiconductors with no atom heavier than tellurium, r²SCAN's split-off energies were typically 5% under the measured ones (in Carrier and Wei, arXiv:cond-mat/0403409), while its gaps are usually too narrow, and its spin splittings have had only one test against measurement (Sakano et al., arXiv:1205.3005)."}, "notes": ["The bands, and so the gap, were made self-consistent with spin–orbit coupling, with no atom moved.", "The remaining notes are on the crystal's structure and ground state.", "The gap in r²SCAN is typically 20 to 30% too narrow, by our tests."], "structure": {"cell": {"a": 5.901, "c": 11.494}, "sites": [["Mg", "4a", 0, 0, 0], ["Sn", "4b", 0, 0, 0.5], ["P", "8d", 0.2538, 0.25, 0.125]], "relaxed_in": "r²SCAN", "starting_structure": "a calculated one from the Materials Project"}, "values": {"r²SCAN_gap_without_the_coupling_eV": 1.76, "r²SCAN_gap_with_the_coupling_eV": 1.76, "valence_top_at": "Γ", "conduction_bottom_at": "Γ", "valence_split_off_energy_eV": 0.072, "valence_spin_splitting_meV": 0, "valence_spin_splitting_coefficient_α_eV_Å": "under 0.05", "conduction_spin_splitting_meV": 0, "conduction_spin_splitting_coefficient_α_eV_Å": "under 0.05"}, "ground_state": {"method": "r²SCAN", "program": "dft", "energy_above_hull_meV_per_atom": 0, "magnetic_order": "none"}, "notes_on_the_results": {"notes": ["Without the coupling, the valence edge at Γ has three levels within 93 meV. With it, the second pair of levels there lies 77 meV lower than the first, and the third 135 meV lower. That fits one threefold level which the crystal field has split, with a split-off energy of 72 meV, though the levels' orbitals weren't examined.", "Without the coupling, the conduction edge isn't a threefold level that lies clear of the other bands, so it gets no split-off energy.", "Spins at the valence edge: the band's two branches lie within 1 meV of each other. Near Γ they have no splitting that is linear in k, or one with a coefficient under 0.05 eV Å.", "Spins at the conduction edge: the band's two branches lie within 1 meV of each other. Near Γ they have no splitting that is linear in k, or one with a coefficient under 0.05 eV Å."]}, "run_times": {"this_property": ["r²SCAN+SOC single point with band energies (8 atoms, 75 k-points, with a search for the band edges): 47 s on 16 vCPUs (Intel Xeon)."]}}